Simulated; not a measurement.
{"material": "amorphous SiO₂/largely crystalline HfO₂ with an oxide layer of 75% Rb and 25% Ga", "family": "dipole layers between amorphous silica and largely crystalline hafnia", "design": {"dopant": "Ga", "codopant": "Rb", "share": 75}, "added_cations_1e14_per_cm2": {"Ga": 1.81, "Rb": 5.44}, "method": "Learned potentials made this structure. NEP89 quenched the two films, and PET-MAD relaxed them, and then, with every mass set to 25 u, melted the middle of the stack at 5000 K, held it at 3200 K for 4.5 ps, cooled it to 1400 K in 9 ps and then to 100 K, and relaxed it. r²SCAN at 500 eV (PAW, Γ point, dipole correction) then relaxed it for up to 12 steps, towards 0.12 eV/Å. Atoms tagged 0 stayed where the potentials put them, and those tagged 2 moved as one body. The undoped stacks' and crystalline oxides' values were calculated beforehand in the DFT code, with the same PAW files. A threshold shift is the vacuum step of a blank, which is the same stack with a layer of HfO₂, less this stack's.", "check_against_measurements": "This method missed its check: for six elements, differences between mean shifts were 0.32 V off, where 0.25 was allowed and predicting no change gives 0.44. That supports a large change's direction, and not its size. The other quantities are unchecked. No measured shift was compared for Ga. No measured shift was compared for Rb.", "limits": "There is no silicon channel, gate metal or fixed charge, and the layer was put at the interface by hand. The potentials have no explicit long-range electrostatics. PET-MAD's energies favour large dipoles more than r²SCAN's do, so it probably exaggerates differences between layers. The slab's free faces can set its gap. The melt's height is fixed by an assumed volume for each oxide, which the added thickness mostly repeats.", "note": "This is one small glass. Its step scatters from glass to glass by 0.6 to 1.2 V, depending on the layer, so only the mean of many is a prediction. A state's shares are as the DFT code divides it among the atoms, and another division would give other shares.", "zero_of_the_shifts": "The blank only adds HfO₂ to HfO₂, which should shift nothing, yet its vacuum step lies 0.26 ± 0.05 V from that of the stack with no layer, for an unknown cause. So the zero of these shifts is unsure by about that much, and those from the blank were mostly more negative than the measured ones.", "threshold_shift_of_all_cells_V": {"mean": -1.394, "standard_error": 0.114, "cells": 125, "mean_from_the_stack_with_no_layer": -1.127}, "r2SCAN": {"vacuum_step_hafnia_less_silica_eV": -1.554, "slab_gap_eV": 3.713, "highest_filled_state_shares": {"Si": 0.04, "O": 0.95, "Hf": 0.0, "Rb": 0.01, "Ga": 0.0}, "lowest_empty_state_shares": {"Si": 0.01, "O": 0.41, "Hf": 0.36, "Rb": 0.22, "Ga": 0.01}, "threshold_shift_V": 0.074, "largest_force_left_eV_per_angstrom": 0.098, "dopants": {"Ga": {"effective_coordination_number": 3.9, "oxygen_bond_angstrom": 1.839, "share_of_its_oxygens_on_Si": 0.62, "share_of_its_oxygens_on_Hf": 0.38}, "Rb": {"effective_coordination_number": 5.84, "oxygen_bond_angstrom": 2.921, "share_of_its_oxygens_on_Si": 0.57, "share_of_its_oxygens_on_Hf": 0.43}}, "Si_O_Si_bridges": 44, "oxygens_on_one_Si": 8, "O_O_bonds": 0}, "structure_from_the_learned_potentials": {"cell_angstrom": [10.5, 10.5, 29.0], "elements": "Si O Si O O O O O O Si O O Si O O O Si O O O Si O O O Si O O O O O Si O Si Si Si Si Si Si O O O O O Si Si O O O Si O O Si O Si Si O O Si O Si O O O O Si O O O O O Si O O Hf O O O O O O O O Hf Hf O Hf O O Hf O O O O O O O O O Hf Hf Hf Hf Hf Hf Hf O Hf O O O O O Hf Hf Hf Hf O O O Hf O O O Hf O O O Hf O O O O O Hf Hf O O O O Hf O Hf O O Rb Rb Ga Ga O O O O O Rb Rb O Rb Rb", "tags": "00101001100001000111111100000101000011100011011011010110011001000110111021122122111211212121211222121211122111121121221122221122221212211212122111111111111111", "positions_angstrom": [[4.132, 8.754, 5.817], [2.688, 8.373, 5.116], [9.938, 9.272, 12.204], [7.721, 10.191, 6.179], [8.638, 9.709, 11.288], [3.812, 10.216, 6.425], [1.936, 1.716, 5.936], [4.015, 2.977, 10.033], [3.313, 8.996, 12.458], [5.612, 3.394, 6.529], [0.353, 2.418, 8.026], [10.269, 0.332, 6.532], [8.254, 7.881, 8.353], [9.332, 2.904, 10.162], [8.756, 3.938, 7.788], [3.432, 5.638, 8.236], [9.342, 2.672, 8.619], [3.381, 7.696, 10.017], [2.126, 6.695, 12.129], [6.172, 1.581, 10.168], [3.408, 7.594, 11.661], [6.326, 4.077, 10.78], [5.458, 3.392, 13.273], [1.249, 6.309, 9.732], [0.407, 1.832, 6.487], [3.043, 1.366, 8.205], [9.001, 9.326, 8.336], [4.945, 4.82, 6.106], [0.233, 7.231, 5.437], [10.341, 7.786, 11.59], [9.237, 6.753, 5.876], [4.685, 6.773, 12.223], [8.638, 3.799, 6.161], [2.546, 6.866, 8.861], [3.883, 5.871, 6.681], [1.753, 7.31, 5.963], [0.718, 6.467, 11.276], [5.421, 0.321, 10.844], [3.887, 0.318, 10.33], [9.83, 2.774, 5.66], [2.514, 5.866, 5.785], [5.71, 3.415, 8.134], [0.374, 2.374, 12.665], [1.269, 1.24, 11.966], [7.04, 8.724, 5.96], [8.126, 3.309, 12.739], [0.613, 10.304, 11.75], [8.46, 1.379, 8.141], [5.634, 3.074, 9.736], [6.179, 9.494, 10.354], [4.424, 7.41, 6.706], [7.454, 8.683, 10.936], [5.634, 8.903, 5.155], [6.106, 6.905, 13.073], [6.666, 3.983, 12.445], [9.16, 6.843, 7.498], [8.917, 5.226, 5.448], [3.136, 1.634, 9.752], [7.888, 7.523, 9.872], [3.354, 1.25, 6.637], [6.888, 8.104, 7.481], [0.006, 5.163, 11.872], [7.098, 3.296, 5.864], [4.581, 2.198, 6.125], [8.854, 0.055, 7.291], [1.753, 1.838, 10.53], [3.91, 10.271, 14.776], [1.863, 7.658, 7.582], [7.009, 8.047, 12.334], [6.951, 5.556, 12.832], [3.747, 10.393, 13.165], [8.114, 7.74, 5.213], [9.182, 1.506, 23.83], [6.864, 1.5, 18.661], [0.094, 1.548, 19.918], [6.374, 1.503, 23.88], [9.183, 5.008, 23.828], [8.067, 8.488, 20.205], [1.444, 3.254, 22.069], [3.939, 8.504, 23.831], [3.09, 10.328, 18.067], [0.076, 8.454, 19.918], [1.561, 8.416, 18.388], [10.478, 10.252, 23.457], [8.062, 5.006, 20.202], [4.228, 3.242, 19.732], [3.934, 1.51, 23.826], [5.358, 4.995, 19.995], [7.811, 1.505, 22.357], [2.92, 3.383, 18.211], [3.975, 6.754, 21.871], [0.533, 10.26, 18.266], [9.189, 8.506, 23.831], [2.849, 1.505, 20.118], [5.663, 6.758, 18.18], [3.931, 5.008, 23.832], [6.372, 5.004, 23.882], [3.968, 3.261, 21.871], [6.828, 5.006, 18.628], [5.228, 6.755, 23.457], [6.848, 8.496, 18.627], [2.562, 5.006, 22.355], [9.507, 3.251, 19.729], [9.494, 6.748, 19.721], [4.23, 6.765, 19.734], [6.694, 3.255, 22.068], [10.48, 6.755, 23.453], [5.749, 10.258, 18.167], [8.12, 3.246, 18.236], [8.087, 1.513, 20.227], [5.376, 8.513, 19.998], [9.22, 3.254, 21.874], [1.568, 4.994, 18.672], [1.593, 1.582, 18.388], [7.81, 5.005, 22.357], [4.24, 10.259, 19.705], [9.222, 10.253, 21.873], [1.124, 5.005, 23.878], [8.193, 10.271, 18.227], [9.58, 10.254, 19.721], [1.123, 1.504, 23.884], [6.38, 8.506, 23.883], [6.697, 10.254, 22.065], [5.223, 3.255, 23.455], [5.993, 7.334, 14.58], [5.672, 3.231, 18.15], [6.698, 6.756, 22.07], [5.23, 10.253, 23.455], [1.447, 10.255, 22.069], [3.973, 10.252, 21.874], [0.405, 6.657, 18.15], [9.223, 6.756, 21.871], [2.896, 6.621, 18.241], [2.566, 8.506, 22.357], [2.56, 1.505, 22.358], [5.38, 1.501, 20.016], [2.842, 4.995, 20.251], [1.45, 6.757, 22.063], [0.1, 5.0, 20.074], [10.474, 3.254, 23.457], [1.856, 8.636, 16.396], [7.815, 8.505, 22.358], [1.13, 8.503, 23.88], [2.848, 8.528, 20.093], [9.92, 1.328, 15.09], [3.667, 6.814, 15.576], [2.619, 10.248, 16.151], [9.666, 3.511, 11.804], [1.837, 1.376, 16.352], [2.625, 1.048, 12.893], [9.624, 9.291, 13.748], [8.117, 6.741, 18.217], [0.412, 3.337, 18.15], [6.964, 9.883, 14.539], [4.315, 2.652, 15.614], [5.207, 0.304, 12.49], [9.181, 6.63, 14.422], [3.018, 4.07, 12.33]]}, "structure_after_r2SCAN": {"cell_angstrom": [10.5, 10.5, 29.0], "elements": "Si O Si O O O O O O Si O O Si O O O Si O O O Si O O O Si O O O O O Si O Si Si Si Si Si Si O O O O O Si Si O O O Si O O Si O Si Si O O Si O Si O O O O Si O O O O O Si O O Hf O O O O O O O O Hf Hf O Hf O O Hf O O O O O O O O O Hf Hf Hf Hf Hf Hf Hf O Hf O O O O O Hf Hf Hf Hf O O O Hf O O O Hf O O O Hf O O O O O Hf Hf O O O O Hf O Hf O O Rb Rb Ga Ga O O O O O Rb Rb O Rb Rb", "tags": "00101001100001000111111100000101000011100011011011010110011001000110111021122122111211212121211222121211122111121121221122221122221212211212122111111111111111", "positions_angstrom": [[4.132, 8.754, 5.817], [2.688, 8.373, 5.116], [10.017, 9.233, 12.269], [7.721, 10.191, 6.179], [8.794, 9.664, 11.257], [3.812, 10.216, 6.425], [1.936, 1.716, 5.936], [4.062, 2.945, 10.053], [3.405, 8.979, 12.261], [5.612, 3.394, 6.529], [0.353, 2.418, 8.026], [10.269, 0.332, 6.532], [8.254, 7.881, 8.353], [9.349, 2.903, 10.162], [8.756, 3.938, 7.788], [3.432, 5.638, 8.236], [9.342, 2.672, 8.619], [3.484, 7.63, 9.969], [2.269, 6.637, 12.111], [6.265, 1.62, 10.14], [3.542, 7.528, 11.6], [6.357, 4.106, 10.767], [5.548, 3.605, 13.308], [1.258, 6.366, 9.762], [0.407, 1.832, 6.487], [3.043, 1.366, 8.205], [9.001, 9.326, 8.336], [4.945, 4.82, 6.106], [0.233, 7.231, 5.437], [10.418, 7.704, 11.769], [9.237, 6.753, 5.876], [4.822, 6.769, 12.24], [8.638, 3.799, 6.161], [2.546, 6.866, 8.861], [3.883, 5.871, 6.681], [1.753, 7.31, 5.963], [0.81, 6.432, 11.338], [5.54, 0.332, 10.773], [4.008, 0.299, 10.258], [9.83, 2.774, 5.66], [2.514, 5.866, 5.785], [5.71, 3.415, 8.134], [0.44, 2.302, 12.659], [1.35, 1.171, 11.974], [7.04, 8.724, 5.96], [8.184, 3.297, 12.715], [0.744, 10.208, 11.82], [8.46, 1.379, 8.141], [5.675, 3.091, 9.732], [6.337, 9.539, 10.276], [4.424, 7.41, 6.706], [7.559, 8.699, 10.924], [5.634, 8.903, 5.155], [6.279, 6.917, 13.057], [6.77, 4.066, 12.416], [9.16, 6.843, 7.498], [8.917, 5.226, 5.448], [3.193, 1.601, 9.747], [7.939, 7.505, 9.882], [3.354, 1.25, 6.637], [6.888, 8.104, 7.481], [0.18, 5.07, 11.889], [7.098, 3.296, 5.864], [4.581, 2.198, 6.125], [8.854, 0.055, 7.291], [1.804, 1.748, 10.524], [3.985, 10.041, 14.602], [1.863, 7.658, 7.582], [7.044, 8.159, 12.338], [7.176, 5.634, 12.69], [3.858, 10.318, 13.019], [8.114, 7.74, 5.213], [9.106, 0.98, 23.295], [6.758, 0.97, 18.144], [-0.012, 1.028, 19.4], [6.297, 0.978, 23.345], [9.106, 4.482, 23.292], [7.972, 7.967, 19.644], [1.367, 2.729, 21.533], [3.862, 7.979, 23.296], [2.951, 9.788, 17.606], [-0.014, 7.923, 19.39], [1.478, 7.908, 17.874], [10.401, 9.727, 22.922], [7.974, 4.473, 19.649], [4.141, 2.72, 19.214], [3.857, 0.985, 23.291], [5.279, 4.468, 19.471], [7.734, 0.98, 21.822], [2.809, 2.862, 17.717], [3.898, 6.228, 21.336], [0.414, 9.729, 17.756], [9.112, 7.981, 23.295], [2.768, 0.983, 19.611], [5.551, 6.209, 17.649], [3.854, 4.482, 23.296], [6.296, 4.478, 23.346], [3.892, 2.736, 21.336], [6.723, 4.476, 18.081], [5.151, 6.229, 22.922], [6.733, 7.96, 18.059], [2.485, 4.48, 21.82], [9.404, 2.735, 19.187], [9.393, 6.227, 19.175], [4.139, 6.232, 19.205], [6.617, 2.73, 21.532], [10.404, 6.229, 22.917], [5.634, 9.74, 17.651], [8.026, 2.698, 17.679], [7.996, 0.987, 19.692], [5.292, 7.974, 19.451], [9.143, 2.728, 21.338], [1.469, 4.481, 18.156], [1.486, 1.057, 17.91], [7.734, 4.48, 21.821], [4.16, 9.73, 19.192], [9.146, 9.728, 21.338], [1.047, 4.48, 23.343], [8.082, 9.758, 17.676], [9.465, 9.722, 19.179], [1.046, 0.978, 23.349], [6.303, 7.981, 23.347], [6.62, 9.728, 21.53], [5.146, 2.73, 22.92], [6.17, 7.244, 14.597], [5.571, 2.706, 17.638], [6.622, 6.231, 21.535], [5.154, 9.728, 22.92], [1.37, 9.73, 21.533], [3.896, 9.726, 21.339], [0.296, 6.142, 17.596], [9.146, 6.231, 21.335], [2.794, 6.104, 17.72], [2.489, 7.98, 21.822], [2.483, 0.98, 21.822], [5.293, 0.979, 19.505], [2.758, 4.478, 19.722], [1.373, 6.231, 21.528], [0.011, 4.488, 19.547], [10.397, 2.728, 22.922], [1.783, 8.13, 15.877], [7.738, 7.98, 21.823], [1.053, 7.978, 23.345], [2.765, 7.995, 19.579], [9.682, 1.532, 15.007], [3.747, 6.354, 15.128], [2.498, 9.783, 15.701], [9.745, 3.476, 11.799], [1.689, 0.894, 15.9], [2.759, 1.014, 12.828], [9.632, 9.343, 13.786], [8.019, 6.216, 17.669], [0.299, 2.825, 17.624], [7.004, 9.836, 14.585], [4.129, 2.388, 15.242], [5.323, 0.299, 12.421], [9.472, 6.764, 14.744], [3.069, 4.017, 12.291]]}, "run_times": ["melt and quench of 2 cells with the learned potential PET-MAD, 64 runs (158 atoms): 2,617 to 5,335 s each on 4 vCPUs (AMD EPYC, Intel Xeon).", "r²SCAN relaxation, 125 runs (158 atoms): 124 to 1,173 s each on 16 vCPUs (AMD EPYC, Intel Xeon).", "HSE06 single point, 4 runs (158 atoms): 615 to 832 s each on 16 vCPUs (Intel Xeon)."]}